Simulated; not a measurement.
{"molecule": "borazine", "what": "The cross section and rate for the ionisation of borazine by electrons, with its polarisability, in the gas", "formula": "H6B3N3", "smiles": "B1NBNBN1", "about": "Each species is calculated as one molecule in vacuum, in its lowest form found. Molecules are chosen to fill series, and some have never been made.", "method": {"structure": "The lowest form found of the neutral, a singlet, from starts that the learned potential OrbMol-v2 proposed. It was relaxed in ωB97X-D3(BJ), in PySCF.", "cross_section": "The binary-encounter-Bethe (BEB) model of Kim and Rudd (Phys. Rev. A 50, 3954), a formula with no fitted constant, on the binding and kinetic energies of Hartree–Fock orbitals from PySCF 2.15.1. Those are in def2-TZVP. The level with the largest share (100%) of the orbital that ωB97X-D3(BJ)'s ion lacks is moved to ωB97M-V's vertical ionisation energy, as is any that lies above that, and the others keep Hartree–Fock's energies, which are often too deep. The rates depend strongly on those levels, so they're rougher than the peak. It's the total over all the ions that a collision gives, but leaves out excitation followed by autoionisation. Orbitals of like energies are listed together.", "on_G₀W₀'s_levels": "The same sum, on ωB97X-D3(BJ)'s orbitals in that basis, with their binding energies from PySCF's G₀W₀ (density-fitted, by analytic continuation), and with no level moved. Each estimates a band of the photoelectron spectrum, without spin–orbit coupling, though beyond about 20 eV a real band often breaks up into satellites. Levels that DFT puts deeper than 40 eV only keep DFT's energies, and are marked so. A level's make-up is Löwdin's, in the free atoms' orbitals.", "dipole_and_polarisability": "ωB97M-V without its VV10 term, in PySCF, with all electrons in x2c-TZVPPall and diffuse functions. The polarisability is the electronic part alone, from the dipole in small static fields."}, "checks_against_measurements": ["On 13 measured peak cross sections of main-group molecules (etchants, CO2 and halides of Si, Ga, Ge and Sn), BEB on Hartree–Fock's levels is off by a mean of 1.54 Å² (20.6%), and it misses the limits that were set beforehand (20% in values, 50% in their differences, and 85% of those with the right sign). Its mean signed error is -9.8%, and its largest is 3.71 Å². Its differences between related molecules are 38% off, and 10 of the 11 that are clearly not zero have the right sign. On those 13, BEB on G₀W₀'s levels is off by 22.7%, and misses the limits too. On 7 more (alcohols, oxides of nitrogen and C2H2), which are too few to judge, the two are off by 12.5% and 20.6%, or 16.1% and 19.5% with a rough value for SiMe4.", "The rates, and the cross sections away from the peak, aren't checked.", "On 240 measured photoelectron bands up to 20 eV, of 50 small closed-shell molecules with no metal (matched in order), G₀W₀ is off by a mean of 0.24 eV (1.6%) and at most 1.0 eV, which passes the limit of 3% that was set beforehand. On 58 measured first bands of closed shells, many with heavy atoms, G₀W₀ is off by a mean of 0.15 eV (1.3%) and at most 0.5 eV, which passes the limit of 3% that was set beforehand. Radicals' aren't checked.", "On 16 measured polarisabilities (of hydrides, halides, three metallocenes and OsO4), ωB97M-V is off by a mean of 0.31 Å³ (3.6%), which passes the limit of 6% that was set beforehand, as do its trends. Its mean signed error is -2.2%, and its largest is 0.93 Å³. Its differences between related molecules are 11% off, and 23 of the 23 that are clearly not zero have the right sign."], "vertical_ionisation_energy_eV": {"ωB97M-V": 10.35, "PBE0-D3(BJ)": 10.15, "r²SCAN-D4": 10.03, "B2GP-PLYP-D3(BJ)": 10.29, "CCSD(T)": 10.38}, "Hartree–Fock_orbitals_[binding_eV,kinetic_eV,electrons]": [[11.1, 39.1, 4, "moved to the ionisation energy"], [12.8, 32.0, 4], [14.0, 31.2, 2], [15.0, 23.3, 2], [16.4, 39.3, 4], [16.5, 43.3, 2], [19.8, 38.9, 4], [20.1, 34.4, 2], [30.7, 52.5, 4], [32.6, 48.3, 2], [206.7, 296.6, 6], [422.7, 601.7, 6]], "BEB_cross_section_Å²": {"12 eV": 0.361, "15 eV": 1.38, "20 eV": 3.82, "30 eV": 7.79, "50 eV": 11.2, "70 eV": 12.0, "100 eV": 11.8, "200 eV": 9.49, "500 eV": 5.62, "1000 eV": 3.42}, "its_peak": {"eV": 78, "Å²": 12.1}, "BEB_rate_coefficient_for_Maxwellian_electrons_m³_per_s": {"kT = 2 eV": {"value": 2.2e-16, "with_the_methods'_highest_and_lowest_ionisation_energies": [2.2e-16, 2.6e-16]}, "kT = 3 eV": {"value": 2e-15, "with_the_methods'_highest_and_lowest_ionisation_energies": [1.9e-15, 2.2e-15]}, "kT = 5 eV": {"value": 1.4e-14, "with_the_methods'_highest_and_lowest_ionisation_energies": [1.4e-14, 1.5e-14]}, "kT = 10 eV": {"value": 7.7e-14, "with_the_methods'_highest_and_lowest_ionisation_energies": [7.7e-14, 8e-14]}}, "on_G₀W₀'s_levels": {"G₀W₀_levels_[binding_eV,kinetic_eV,electrons,make-up]": [[10.5, 40.1, 4, "85% N 2p"], [12.1, 33.0, 4, "37% H 1s, 31% B 2p"], [13.0, 31.4, 2, "68% N 2p, 29% B 2p"], [14.2, 24.3, 2, "52% H 1s, 23% B 2s"], [15.2, 41.6, 6, "63% N 2p"], [18.0, 39.5, 4, "58% N 2p, 25% B 2s"], [18.7, 34.8, 2, "67% N 2p, 21% H 1s"], [26.4, 53.5, 4, "61% N 2s"], [28.0, 49.0, 2, "54% N 2s, 20% B 2s"], [186.3, 296.1, 6, "99% B 1s", "DFT's"], [391.7, 601.3, 6, "100% N 1s", "DFT's"]], "BEB_cross_section_Å²": {"12 eV": 0.315, "15 eV": 1.61, "20 eV": 4.51, "30 eV": 8.81, "50 eV": 12.4, "70 eV": 13.2, "100 eV": 12.9, "200 eV": 10.3, "500 eV": 6.07, "1000 eV": 3.69}, "its_peak": {"eV": 76, "Å²": 13.2}, "BEB_rate_coefficient_for_Maxwellian_electrons_m³_per_s": {"kT = 2 eV": 2.4e-16, "kT = 3 eV": 2.2e-15, "kT = 5 eV": 1.6e-14, "kT = 10 eV": 8.8e-14}, "agreement": "Its first level, at 10.48 eV, is 1% above ωB97M-V's vertical ionisation energy. Its peak is 10% above that on Hartree–Fock's levels, and its rate at kT = 3 eV is 14% above theirs."}, "in_ωB97M-V": {"dipole_moment_D": 0.0, "mean_polarisability_Å³": 9.21}, "atoms_in_ωB97X-D3(BJ)_Å": "B 0.000 0.000 0.000; N 1.288 -0.254 -0.567; B 2.433 0.551 -0.276; N 2.251 1.648 0.623; B 0.990 1.955 1.223; N -0.116 1.112 0.891; H -0.943 -0.692 -0.260; H 1.393 -1.033 -1.196; H 3.501 0.315 -0.764; H 3.044 2.228 0.843; H 0.865 2.881 1.973; H -1.013 1.309 1.303", "run_times": ["ωB97X-D3(BJ) relaxations of a neutral species, with its vibrations, and its single points in four functionals and with spin–orbit coupling, and its ions at that structure, its Hartree–Fock orbitals and its dipole in small fields, in PySCF (12 atoms): 842 s on 4 vCPUs (AMD EPYC).", "ωB97X-D3(BJ) single points of a neutral and its cation, with the neutral's Hartree–Fock orbitals and G0W0 levels, in PySCF (12 atoms): 45 s on 4 vCPUs (AMD EPYC)."]}